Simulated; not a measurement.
{"formula": "LiTl2AsBr6", "space_group": "R-3", "property": "orbital make-up of the electronic states", "method": {"name": "r²SCAN+rVV10, with Löwdin's projections of the states", "program": "our DFT code", "known_error": "In our tests on 61 crystals, our DFT code and VASP agreed within 0.05 eV on a centre and 1 point on a share nine times in ten, but another choice of orbitals often changes a share by 10 to 60% of itself, and typically moves a centre by 0.1 eV, or by 0.3 for an early metal's d and 0.7 for a metal's p."}, "notes": ["Our DFT code projects the states on free atoms' orbitals, made orthogonal by Löwdin's method, and our own script averages over energy, so counts and shares are approximate.", "A shell's centre is the mean energy of the middle 80% of its filled states, over all its element's atoms, and its marks are the means around their 10% and 90% points. Its count includes its share of the bonds, so a formally empty shell has one too.", "Energies are from the valence-band top, and states are counted down to −17 eV. A shell may have gaps between its marks, so its centre is a mean and needn't be a level. Weight in a distant band can pull a mark far out, and the centre too.", "The shares of the highest filled and the lowest empty state are means over any states that are degenerate with them. Those within 0.3 eV can differ, since a flatter band nearby can outweigh that state.", "The rest of the states lies in shells that aren't named, such as most elements' outer s, or in no orbital, as between the atoms. Most metals' empty p shells aren't projected on, so their neighbours' counts and shares take in part of that weight.", "These states are calculated without spin–orbit coupling, which would split Br 4p and Tl 6p.", "The remaining notes are on the crystal's structure and ground state.", "Without spin–orbit coupling, the gap in r²SCAN+rVV10 of a halide of Tl or Pb is typically about 10% too narrow."], "structure": {"cell": {"a": 7.504, "c": 17.758}, "sites": [["Li", "3a", 0, 0, 0], ["Tl", "6c", 0, 0, 0.2498], ["As", "3b", 0, 0, 0.5], ["Br", "18f", 0.0061, 0.4433, 0.2509]], "relaxed_in": "r²SCAN+rVV10", "starting_structure": "a calculated one from the Alexandria database"}, "values": {"filled_shells": {"Tl 6s": {"electrons_per_atom": 2.0, "centre_eV": -3.39, "lower_mark_eV": -4.5, "upper_mark_eV": -0.6}, "Tl 6p": {"electrons_per_atom": 0.8, "centre_eV": null, "lower_mark_eV": null, "upper_mark_eV": -1.1}, "As 4s": {"electrons_per_atom": 2.0, "centre_eV": -9.39, "lower_mark_eV": -14.5, "upper_mark_eV": -0.5}, "As 4p": {"electrons_per_atom": 2.4, "centre_eV": null, "lower_mark_eV": null, "upper_mark_eV": -3.0}, "Br 4p": {"electrons_per_atom": 5.4, "centre_eV": -1.67, "lower_mark_eV": -4.1, "upper_mark_eV": -0.5}}, "shares_within_0.3_eV_of_the_valence_band_top_percent": {"Br 4p": 82, "As 4s": 9, "Tl 6s": 7, "Tl 6p": 1, "the rest": 1}, "shares_within_0.3_eV_of_the_conduction_band_bottom_percent": {"As 4p": 54, "Br 4p": 26, "Tl 6p": 2, "the rest": 18}, "shares_of_the_highest_filled_state_percent": {"Br 4p": 81, "As 4s": 13, "Tl 6s": 4, "the rest": 1}, "shares_of_the_lowest_empty_state_percent": {"As 4p": 54, "Br 4p": 21, "Tl 6p": 1, "the rest": 24}}, "ground_state": {"method": "r²SCAN+rVV10", "program": "our DFT code", "energy_above_hull_meV_per_atom": 31, "magnetic_order": "none"}, "notes_on_the_results": {"notes": ["Part of Tl 6p lies far down, among the s bands, which pull its lower mark down to −14.4 eV, and can pull its centre too, which comes out at −4.08 eV, so neither is given as a value.", "Part of As 4p lies far down, among the s bands, which pull its lower mark down to −12.3 eV, and can pull its centre too, which comes out at −4.65 eV, so neither is given as a value.", "The remaining notes are on the crystal's structure and ground state.", "The crystal's relaxation began in space group R3 with 10 atoms in the primitive cell, and ended within 0.03 Å of the higher symmetry of space group R-3."]}, "run_times": {"this_property": ["Our DFT code, r²SCAN+rVV10 single point with density of states (10 atoms, 4×4×4 k-mesh, 9×9×9 k-mesh for the density of states): 43 s on 16 vCPUs (Intel Xeon)."]}}